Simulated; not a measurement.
{"formula": "Na3Tm2InSe6", "space_group": "C2/m", "property": "point defect", "of": {"defect": "Tm on In's site"}, "method": {"name": "r²SCAN+rVV10 supercell at one k-point, searched from several starting structures in PBEsol, corrected for its size, and set against HSE06's band edges, with the 4f electrons of Tm held in the core, as many as Tm³⁺ has", "program": "VASP 6.6.1, with our DFT code for the band edges and the permittivity, and pydefect 0.10.1 for the correction", "known_error": "This sort of defect wasn't checked systematically, but donors' levels deeper than 0.1 eV were 0.4 eV from measured ones on average, and anion vacancies' 0.6 eV; any level at which the 4f shell of Tm gains or loses an electron is missing, and so is any charge that needs one; formation energies were 0.5 eV off for Schottky and Frenkel pairs, nearly all in halides, and a like calculation of neutral oxygen vacancies was 0.8 eV off."}, "notes": ["Charges from +2 to −2 were calculated, in a supercell of 48 atoms whose images lie 10.8 Å apart. There, at one mean-value k-point, away from Γ, VASP relaxed 16 defect structures with PBEsol, and then, with r²SCAN+rVV10, the best at each charge that the defect held. A relaxation stops, often at its first step in the second functional, once it is predicted to gain under 4 meV more in the first or 8 meV in the second, and that gain is counted. One that runs out of steps may have up to 50 meV left. The size correction (after Kumagai and Oba) uses a static permittivity of 9.2 to 16.6 by axis.", "An electron that might trap itself beside it wasn't sought. Only the nearest neighbours are listed, so longer bonds may be left out.", "The remaining notes are on the crystal's structure and ground state.", "Tm is calculated as trivalent, with its 4f electrons held in the core, so their moment and levels are left out. Its PAW file is pslibrary's, regenerated with an added f projector that was set by agreement with VASP.", "Tm's empty 4f level may really lie below the conduction band, and narrow the gap.", "The gap in r²SCAN+rVV10 is typically 20 to 30% too narrow, by our tests."], "caution": "Some of these results are doubtful; see the notes after them.", "values": {"host_band_gap_eV": 2.21, "stable_charges": [0], "transition_levels": [], "formation_energy_with_fermi_level_at_valence_band_top_eV": {"0": -0.2}, "formation_energy_with_fermi_level_in_mid_gap_eV": -0.2, "growth_for_these_energies": {"favours_the_defect": "most", "chemical_potentials_from_elements_at_0_K_eV": {"Tm": -5.58, "In": -1.67}, "in_equilibrium_with": ["the phases into which the crystal would decompose, in its place", "solid NaInSe₂ from the Materials Project", "solid NaTmSe₂ (structure by analogy)"]}}, "structure": {"cell": {"a": 6.973, "b": 12.076, "c": 7.272, "beta": 108.61}, "sites": [["Na", "2a", 0, 0, 0], ["Na", "4g", 0, 0.3342, 0], ["Tm", "4h", 0, 0.1667, 0.5], ["In", "2d", 0, 0.5, 0.5], ["Se", "4i", 0.247, 0, 0.7281], ["Se", "8j", 0.2409, 0.3353, 0.7289]], "relaxed_in": "r²SCAN+rVV10", "starting_structure": "a calculated one from the Alexandria database"}, "ground_state": {"method": "r²SCAN+rVV10", "program": "our DFT code", "energy_above_hull_meV_per_atom": 19, "magnetic_order_without_4f_moments": "none"}, "notes_on_the_results": {"notes": ["Its formation energy is below zero at every Fermi level, so either the crystal takes up this defect in bulk, or a competing phase that would limit it isn't listed.", "Aligned by the mean electrostatic potential, HSE06's valence-band top lies 0.27 eV below r²SCAN+rVV10's, and its conduction-band bottom 0.18 eV above r²SCAN+rVV10's, whose gap is 1.76 eV with the supercell's settings. The 4f electrons of Tm are held in the core, so any band edge, level or trapping that they would bring is left out. Unless it is said below, a deep level stays put while those edges move, so its depth changes by that edge's shift.", "The defect is neutral at every Fermi level, with no level in the gap.", "At a charge of 0, it has 6 Se at 2.81 Å, where In had 6 Se at 2.78 Å.", "The competing phases have Tm only as trivalent, so a real phase with another valence could raise the defect's least cost. These energies put the crystal 19 meV per atom above its competing phases of other formulas, which is within the functional's error, so it is taken as level with them, which narrows the chemical potentials' range or fixes them.", "With the Fermi level at the valence-band top, the formation energy is 0.91 eV at a charge of +2. By these runs that charge is never stable, and in a larger cell the defect may not keep it."]}, "run_times": {"this_property": ["Our DFT code, r²SCAN single point, 2 runs (12 atoms): 21 s (32 k-points) and 47 s (135 k-points) on 4 vCPUs (Intel Xeon).", "Our DFT code, r²SCAN single point with band energies (12 atoms, 32 k-points, bands at 84 k-points): 12 s on 16 vCPUs (AMD EPYC).", "Our DFT code, r²SCAN single point with band energies, 3 runs (12 atoms): from 13 s (32 k-points, bands at 11 k-points) to 25 s (84 k-points, bands at 4 k-points) on 4 vCPUs (Intel Xeon), summing to 57 s.", "Our DFT code, HSE06 single point with band energies (12 atoms, 36 k-points, bands at 2 k-points): 97 s on 16 vCPUs (AMD EPYC).", "Our DFT code, r²SCAN DFPT Γ-point phonons, permittivity and Born charges with their ground state (12 atoms, 60 k-points, 320-point k-mesh for the field's response in a reduced basis): 15 min on 16 vCPUs (Intel Xeon).", "pydefect, finite-size charge corrections, 17 runs: 1 to 2 s each on 4 vCPUs (AMD EPYC), summing to 31 s.", "Its runs, timed or not, include those on the perfect crystal, and any on an element, but not those behind its hull of competing phases."]}}